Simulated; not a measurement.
{"formula": "Mg4NiIr", "space_group": "P4/mmm", "property": "magnetic ground state among collinear orders", "method": {"name": "r²SCAN", "program": "dft", "known_error": "On metals of V to Ni other than oxides and halides in our tests, it told rightly whether a magnet has a net moment or is an antiferromagnet in 82 of 96, made strong magnets' net moments 14% too large on average, and gave moments to 13 of 22 that have no magnetic order. Its competing phases and elements may have used any of our builds. Put on one zero, their energies agreed within 0.13 meV per atom in nine of ten, but about one magnetic run in fifty ended in another state."}, "notes": ["The moments are spins alone, and a site's is that within a sphere whose radius is about 0.4 of its atom's shortest bond.", "The values with spin–orbit coupling rest on a further run, with no atom moved and the spins started along c. All the others leave it out.", "Plain r²SCAN's moments in the antiferromagnetic metals that we tested were about right where the measured ones are large, but 1 to 2 μB too high where those are about 2 μB or less. Plain r²SCAN also gives moments, small or large, to many metals that have no magnetic order."], "caution": "Some of these results are doubtful; see the notes after them.", "structure": {"cell": {"a": 3.145, "c": 10.104}, "sites": [["Mg", "2g", 0, 0, 0.3565], ["Mg", "2h", 0.5, 0.5, 0.143], ["Ni", "1a", 0, 0, 0], ["Ir", "1d", 0.5, 0.5, 0.5]], "relaxed_in": "r²SCAN", "starting_structure": "a calculated one from the Alexandria database"}, "values": {"magnetic_order": "antiferromagnetic", "kind_of_order_is_decided_in_this_method": false, "net_moment_μB_per_formula_unit": 0.0, "site_moments_μB": {"Ni": [0.36, -0.36]}, "with_spin_orbit": {"sizes_of_spin_moments_μB": {"Ni": 0.32}}, "without_it_on_the_same_k_points": {"sizes_of_spin_moments_μB": {"Ni": 0.33}}, "list_of_orders": [{"order": "the ground state's order (spins opposed in all of the Ni–Ni pairs at 10.05 Å)", "energy_meV_per_magnetic_atom": -0.5}, {"order": "parallel spins", "energy_meV_per_magnetic_atom": 0}, {"order": "no moments", "energy_meV_per_magnetic_atom": 6.5}]}, "ground_state": {"method": "r²SCAN", "program": "dft", "energy_above_hull_meV_per_atom": 74}, "notes_on_the_results": {"notes": ["By their coarse meshes of k-points, the list's energies can be several meV off.", "The magnetic order is undecided, since the lowest states are too close to rank with confidence. The values are for one of them. Spins are parallel out to 9.94 Å, and opposed in all of the Ni–Ni pairs at 10.10 Å and in all at 10.58 Å. The spins form alternating (001) layers, 10.1 Å apart. DFT often gives a metal weak moments that the real one lacks, so this one's may not be real.", "This is the lowest state found from seven collinear starts. The list's distances and energies, per Ni, are from rougher runs with fewer k-points, on the structure relaxed from parallel spins. With the two compared states relaxed and with the full k-points, this state lies 1.0 meV per Ni below parallel spins."]}}